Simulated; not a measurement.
{"formula": "Ag4TiTe4", "space_group": "I-42m", "property": "dielectric response", "method": {"name": "r²SCAN perturbation theory for the field, and r²SCAN+rVV10 finite displacements for the vibrations, at 0 K", "program": "dft", "known_error": "In our tests against measurements, in r²SCAN, electronic permittivities over 5, in transition metals' compounds, were typically 16% too high (12 crystals), and static ones under 20 in those compounds were 13% off (10, mostly measured at room temperature)."}, "notes": ["In our tests on crystals that have gaps under 1.5 eV and no Pb or Bi, the electronic permittivity was up to 40% off.", "The indices and the reflectance, at normal incidence, hold well below the gap and above the vibrations, and the polarisability is by Clausius and Mossotti's relation. A single permittivity is a mean over directions, and the single index and the reflectance follow from the mean electronic permittivity. The principal indices are listed lowest first, and the birefringence is their spread.", "Tensors have x along a and y in the plane of a and b, and a Born tensor is that of the atom at its site's listed position, with a row for each direction of the field. An element's sites are numbered in the structure's order.", "The listed frequencies are harmonic, at Γ and transverse, with each degenerate set given once. Stability away from Γ wasn't calculated.", "The static permittivity is for a cell that keeps its shape, so it leaves out any part from a piezoelectric strain.", "The values leave out spin–orbit coupling.", "The remaining notes are on the crystal's structure and ground state.", "r²SCAN+rVV10 puts Cu's and Ag's filled d levels too high, so such a compound's gap is typically 0.6 to 1.1 eV too narrow, and can close.", "With spin–orbit coupling a gap in r²SCAN+rVV10 is usually too narrow, so it needn't be nearer the real one than the gap without."], "caution": "Some of these results are doubtful; see the notes after them.", "values": {"static_permittivity": 10.7, "electronic_permittivity": 9.52, "ionic_permittivity": 1.18, "refractive_index": 3.08, "principal_refractive_indices": [3.075, 3.075, 3.105], "birefringence": 0.03, "reflectance_below_the_gap": 0.26, "electronic_polarisability_Å3_per_formula_unit": 45.7, "static_permittivity_tensor": [[10.6, 0, 0], [0, 10.6, 0], [0, 0, 10.8]], "electronic_permittivity_tensor": [[9.45, 0, 0], [0, 9.45, 0], [0, 0, 9.64]], "born_charges_e": [{"site": "Ag1", "mean": 0.53, "tensor": [[0.53, 0, 0], [0, 0.61, 0], [0, 0, 0.46]]}, {"site": "Ag2", "mean": 1.01, "tensor": [[1.0, -0.27, 0], [-0.27, 1.0, 0], [0, 0, 1.03]]}, {"site": "Ti", "mean": 1.73, "tensor": [[1.63, 0, 0], [0, 1.63, 0], [0, 0, 1.93]]}, {"site": "Te", "mean": -1.2, "tensor": [[-1.19, -0.8, -0.81], [-0.8, -1.19, -0.81], [-0.72, -0.72, -1.23]]}], "infrared_active_frequencies_cm-1": [28, 53, 95, 97, 114, 119, 139, 147, 149, 248, 250], "permittivity_that_each_adds": [0.03, 0.0, 0.29, 0.14, 0.07, 0.23, 0.03, 0.0, 0.01, 0.14, 0.24], "other_optical_frequencies_cm-1": [35, 61, 124, 137, 145, 168], "highest_polar_longitudinal_frequency_cm-1": 255}, "structure": {"cell": {"a": 6.408, "c": 12.61}, "sites": [["Ag", "4c", 0, 0.5, 0], ["Ag", "4e", 0, 0, 0.2505], ["Ti", "2a", 0, 0, 0], ["Te", "8i", 0.2428, 0.2428, 0.1226]], "relaxed_in": "r²SCAN+rVV10", "starting_structure": "a calculated one, made by putting other elements into a structure from the Materials Project or the Crystallography Open Database and relaxing it with the learned potential PET-OMat"}, "ground_state": {"method": "r²SCAN+rVV10", "program": "dft", "energy_above_hull_meV_per_atom": 52, "magnetic_order": "none"}, "notes_on_the_results": {"notes": ["The least direct gap is only 1.33 eV in r²SCAN+rVV10, whose gaps are usually too narrow, so the electronic permittivity and the figures that grow with it may be too large. In our tests r²SCAN's ε∞ was 7% above measurement in GaAs, but 29% in Cu₂O, whose band edge has d states.", "Of the 1.18 that the ions add to the mean permittivity, 0.29 comes from the vibration at 95 cm⁻¹ (kinetic energy 83% Ag and 16% Te), 0.24 from that at 250 cm⁻¹ (79% Ti and 19% Te) and 0.23 from that at 119 cm⁻¹ (54% Ag, 33% Te and 14% Ti). The polar vibrations' mean frequency, weighted by what each adds and taken over inverse squares, is 123 cm⁻¹. That leaves out those under 95 cm⁻¹, which together add only 0.03.", "The lowest optical vibration's kinetic energy is 55% Ag and 45% Te, and the highest one's 79% Ti and 19% Te."]}, "run_times": {"this_property": ["r²SCAN+rVV10 finite-difference Γ-point phonons with their ground state (9 atoms, 5×5×5 k-mesh): 2.2 min on 16 vCPUs (Intel Xeon).", "r²SCAN DFPT permittivity and Born charges with their ground state (9 atoms, 5×5×5 k-mesh, further k-points of its own for the field's response): 26 s on 16 vCPUs (AMD EPYC).", "Together these used 42 vCPU-minutes."]}}